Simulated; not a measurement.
{"formula": "Rb2ZrF6", "space_group": "P-3m1", "property": "relaxed structure and ground state", "method": {"name": "r²SCAN", "program": "dft", "in_general": "The crystal is relaxed with density functional theory in a plane-wave PAW code, using r²SCAN, a meta-GGA functional, with spin. DFT starts from a learned potential's guess (PET-MAD or PET-OMat) where that lies near the starting structure, and from the starting structure too where the guess goes far. A few collinear magnetic orders are tried wherever a moment survives, and the relaxation keeps the starting symmetry unless such an order lowers it. All this is at 0 K, for perfectly ordered crystals, without zero-point energy, spin–orbit coupling, a Hubbard U or long-range dispersion forces."}, "structure": {"cell": {"a": 6.127, "c": 4.768}, "sites": [["Rb", "2d", "1/3", "2/3", 0.302], ["Zr", "1a", 0, 0, 0], ["F", "6i", 0.1592, 0.8408, 0.7694]], "relaxed_in": "r²SCAN", "starting_structure": "a measured one from the Crystallography Open Database", "before_relaxation": {"space_group": "P-3m1", "cell": {"a": 6.16, "c": 4.82}, "sites": [["Rb", "2d", "1/3", "2/3", 0.309], ["Zr", "1a", 0, 0, 0], ["F", "6i", 0.167, 0.833, 0.794]]}}, "values": {"volume_Å3_per_atom": 17.22, "density_g_per_cm3": 4.03, "formation_energy_eV_per_atom": -3.676, "cohesive_energy_eV_per_atom": 5.06, "band_gap_eV": 7.61, "least_direct_gap_eV": 7.61, "magnetic_order": "none"}, "measured": ["Measured at an unlisted temperature: a = 6.160 Å and c = 4.820 Å (Bode and Teufer, Zeitschrift für anorganische und allgemeine Chemie 283, 18, 1956; COD 1534286). The relaxed volume is 2.1% smaller. In the measured cell, the relaxed fractional coordinates put every atom within 0.15 Å of its measured place."], "notes_on_the_results": {"notes": ["Relaxed Rb₂ZrF₆: space group P-3m1, 9 atoms in the primitive cell, 17.22 Å³ per atom, 4.03 g/cm³", "Neighbours: Rb has 12 F (3 at 2.90, 6 at 3.08 and 3 at 3.14 Å) [RbF₁₂ anticuboctahedron]. Zr has 6 F at 2.02 Å [ZrF₆ octahedron, angles 87 to 93°]. F has 1 Zr at 2.02 Å and 4 Rb (1 at 2.90, 2 at 3.08 and 1 at 3.14 Å). The shortest Rb–Zr distance is 3.82 Å.", "Formation energy: −3.676 eV per atom, from bcc Rb (space group Im-3m), ω-Zr (space group P6/mmm, lower in r²SCAN than its usual form) and F₂ molecules.", "Magnetism: no moments survive from a start with parallel spins.", "Band gap (r²SCAN): 7.61 eV, direct, at Γ. The valence bands are as high at a point near k = (0, 0.26, 0.33), to within 0.01 eV. Here k is in the reciprocal axes of the conventional cell."]}, "run_times": {"this_calculation": ["r²SCAN single point, 2 runs (9 atoms): 7 s (252 k-points) and 11 s (80 k-points, spin-polarised) on 4 vCPUs (Intel Xeon).", "r²SCAN relaxation (9 atoms, 80 k-points, 3 steps): 5 s on 4 vCPUs (AMD EPYC).", "r²SCAN single point with band energies, 2 runs (9 atoms, 80 k-points): 4 s (bands at 15 k-points) and 9 s (bands at 69 k-points) on 4 vCPUs (Intel Xeon).", "Together these used 2.4 vCPU-minutes."]}}